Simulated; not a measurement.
{"formula": "NiAlIrO6", "space_group": "P-31c", "property": "orbital make-up of the electronic states", "method": {"name": "r²SCAN+U (U = 2.4 eV on Ni), with Löwdin's projections of the states", "program": "our DFT code", "known_error": "In our tests on eleven compounds of Cr to Ni, VASP's U, which acts on other orbitals than our DFT code's, gave the d states 1 to 9 points more of the valence edge, in one made the lowest empty state another band's, and moved the d states' centre up by up to 0.4 eV and the anion's p down by up to 0.6 in the five where those were compared, while another choice of orbitals often changes a share by 10 to 60% of itself."}, "notes": ["Our DFT code projects the states on free atoms' orbitals, made orthogonal by Löwdin's method, and our own script averages over energy, so counts and shares are approximate.", "A shell's centre is the mean energy of the middle 80% of its filled states, over all its element's atoms, and its marks are the means around their 10% and 90% points. Its count includes its share of the bonds, so a formally empty shell has one too.", "What a shell has below the lowest energy that is counted, as in the 2s bands of N, O and F, is left out, so its count can be short.", "Energies are from the Fermi level, and states are counted down to −12 eV. A shell may have gaps between its marks, so its centre is a mean and needn't be a level. Weight in a distant band can pull a mark far out, and the centre too.", "The U lowers the filled states of the shell that it acts on and raises the empty ones, so these figures depend on its size.", "Densities of states are of both spins, and are converged to about 5%, except beside narrow peaks and in dips. Those at the Fermi level are averaged over about 0.1 eV, so beside a steep edge they take in its tail.", "The rest of the states lies in shells that aren't named, such as most elements' outer s, or in no orbital, as between the atoms. Most metals' empty p shells aren't projected on, so their neighbours' counts and shares take in part of that weight.", "These states are calculated without spin–orbit coupling, which would split Ir 5d.", "The remaining notes are on the crystal's structure and ground state.", "The magnetic orders were compared without spin–orbit coupling, which is strong on Ir, and can change which is lowest.", "r²SCAN+U can choose the wrong magnetic order, or give one to a crystal that really has none."], "caution": "The crystal's structure or ground state is in some doubt; see the notes after the results.", "structure": {"cell": {"a": 4.904, "c": 8.55}, "sites": [["Ni", "2b", 0, 0, 0], ["Al", "2c", "1/3", "2/3", 0.25], ["Ir", "2d", "2/3", "1/3", 0.25], ["O", "12i", 0.0032, 0.3526, 0.1307]], "relaxed_in": "r²SCAN+U (U = 2.4 eV on Ni)", "starting_structure": "a calculated one from the Alexandria database"}, "values": {"filled_shells": {"Ni 3d": {"electrons_per_atom": 8.1, "centre_eV": -3.0, "lower_mark_eV": -5.5, "upper_mark_eV": -1.3}, "Al 3p": {"electrons_per_atom": 0.6, "centre_eV": -4.99, "lower_mark_eV": -7.4, "upper_mark_eV": -2.0}, "Ir 5d": {"electrons_per_atom": 6.0, "centre_eV": -5.43, "lower_mark_eV": -7.5, "upper_mark_eV": -1.0}, "O 2p": {"electrons_per_atom": 4.9, "centre_eV": -3.55, "lower_mark_eV": -6.9, "upper_mark_eV": -1.0}}, "states_at_the_fermi_level_per_eV_per_atom": 0.31, "mean_states_per_eV_per_atom_in_ranges_from_the_fermi_level": {"−1.5 to 0 eV": 0.52, "−0.3 to 0 eV": 0.34, "0 to 0.3 eV": 0.34, "0 to 1.5 eV": 0.3}, "shares_at_the_fermi_level_percent": {"O 2p": 63, "Ir 5d": 31, "Ni 3d": 3, "the rest": 2}, "states_at_the_fermi_level_per_eV_per_atom_of_its_element": {"Ni 3d": 0.093, "Al 3p": 0.014, "Ir 5d": 0.86, "O 2p": 0.29}}, "ground_state": {"method": "r²SCAN+U", "program": "our DFT code", "energy_above_hull_meV_per_atom": 114, "magnetic_order": "ferrimagnetic"}, "notes_on_the_results": {"notes": ["Within 1.5 eV of the Fermi level the density of states, per eV and atom and averaged over about 0.1 eV, is highest (0.73) at −0.60 eV. Within 1.5 eV of the Fermi level it is lowest (0.001) at the upper end of that range.", "The remaining notes are on the crystal's structure and ground state.", "The electrons with a U may settle in several states, and this is the lowest that a search found in this cell.", "The crystal comes out as a metal with its U, which suits insulators: a U favours moments, and an order of charges or orbitals that would open a gap can be missed."]}, "run_times": {"this_property": ["Our DFT code, r²SCAN+U single point with density of states (18 atoms, 324 k-points, 2,048-point k-mesh for the density of states, spin-polarised): 47 s on 16 vCPUs (AMD EPYC)."]}}